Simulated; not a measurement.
{"formula": "Sr4InGe", "space_group": "C2/c", "property": "magnetic moments under pressure", "method": {"name": "r²SCAN, from cells of slightly less and more volume with the shape and atoms relaxed, at 0 K", "program": "dft", "known_error": "In our tests of r²SCAN on three strongly magnetic metals, the net moment's fall with pressure was within 12% of the measured one in two of them, but three times too small in YFe₂, and in 29 crystals whose d ln m/d ln V was 1 or more, another meta-GGA found no magnetic order in half, and typically differed by a factor of two in the rest."}, "caution": "Some of these results are doubtful; see the notes after them.", "values": {"log_moment_slope_with_log_volume": 2.12, "hydrostatic_bulk_modulus_GPa": 16.0}, "structure": {"cell": {"a": 10.108, "b": 14.984, "c": 6.876, "beta": 116.13}, "sites": [["Sr", "8f", 0.1176, 0.1708, 0.072], ["Sr", "8f", 0.2084, 0.4356, 0.3057], ["In", "4e", 0, 0.6353, 0.25], ["Ge", "4e", 0, 0.0034, 0.25]], "relaxed_in": "r²SCAN", "starting_structure": "a calculated one from the Alexandria database"}, "ground_state": {"method": "r²SCAN", "program": "dft", "energy_above_hull_meV_per_atom": 63, "magnetic_order": "ferromagnetic", "kind_of_order_is_decided_in_this_method": false}, "notes_on_the_results": {"notes": ["With 2% less and more volume (steps of 0.02 in ln V), and the shape and atoms relaxed, in the same magnetic order, the pressure changes by +0.31 and −0.33 GPa, which is a bulk modulus of 16.0 GPa. Each 1% of volume changes a by 0.49%, b by 0.31% and c by 0.67%, and the angles too.", "The integral of the spin density's size, which is 0.11 μB per atom, changes by −4.66% when squeezed and by +3.83% when stretched, so d ln m/d ln V is 2.12. The net moment changes by −0.020 and +0.016 μB per formula unit.", "Its elastic constants didn't settle whether the structure is mechanically stable, and these results are for it with its symmetry kept.", "The remaining notes are on the crystal's structure and ground state.", "The magnetic order is undecided, since a rougher run with opposed spins, which are slight within the atomic spheres, ended near or below parallel spins and wasn't followed up. DFT often gives a metal weak moments that the real one lacks, so this one's may not be real."]}, "run_times": {"this_property": ["r²SCAN relaxation in a fixed cell, 9 runs (12 atoms, 192 k-points, spin-polarised): from 1.7 min (3 steps) to 8.1 min (4 steps) on 16 vCPUs (Intel Xeon), summing to 29 min."]}}